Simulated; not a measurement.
{"formula": "MgBe2Te3", "space_group": "Cc", "property": "Seebeck coefficient against doping and temperature", "of": {"carriers": "electrons"}, "method": {"name": "Boltzmann equation at a constant relaxation time, on HSE06's bands with spin–orbit coupling, as our own script fitted them to its levels and r²SCAN's", "program": "The DFT code and BoltzTraP2 26.3.1", "known_error": "In our only tests with gaps over 1 eV in r²SCAN, on three oxides and TiCoSb, whose gaps reach 2.2 eV, it fell short of all 14 measured coefficients, typically by a third."}, "notes": ["BoltzTraP2 interpolated the bands from 342 k-points that symmetry leaves distinct, and misses further points near the edges by about 1 meV.", "Each mass is that of one parabolic band with as many electrons and the same conductivity or Seebeck coefficient.", "The values without an axis are for grains of all orientations side by side. In so low a symmetry the axes are the conductivity's principal ones, which are found anew at each doping and temperature.", "While one sign of carrier conducts, the coefficient depends on how the relaxation time changes with energy, and not on its length. The second set of values has scattering in proportion to the density of states, which in doped crystals missed measurements by more, nearly always falling short, and sometimes had the wrong sign.", "Doping only moves the Fermi level in the static crystal's bands, which is crude at 10²¹ per cm³. Phonon drag and polarons are left out, and whether the crystal can be so doped or so heated isn't calculated.", "The remaining notes are on the crystal's structure and ground state.", "The gap in r²SCAN+rVV10 is typically 20 to 30% too narrow, by our tests.", "With spin–orbit coupling a gap in r²SCAN+rVV10 is usually too narrow, so it needn't be nearer the real one than the gap without."], "structure": {"cell": {"a": 7.219, "b": 12.614, "c": 7.152, "beta": 108.58}, "sites": [["Mg", "4a", 0, 0.0862, 0], ["Be", "4a", 0.0011, 0.4165, 0.9937], ["Be", "4a", 0.497, 0.2427, 0.9929], ["Te", "4a", 0.3554, 0.3986, 0.0976], ["Te", "4a", 0.3602, 0.233, 0.6262], ["Te", "4a", 0.4034, 0.08, 0.1295]], "relaxed_in": "r²SCAN+rVV10", "starting_structure": "a calculated one from the Alexandria database"}, "values": {"net_doping_per_cm3": [1e+18, 1e+19, 1e+20, 1e+21], "seebeck_coefficient_microvolt_per_K": {"300 K": [-372, -186, -80, -27], "600 K": [-491, -299, -155, -54], "900 K": [-577, -382, -211, -79]}, "seebeck_coefficient_with_scattering_by_density_of_states_microvolt_per_K": {"300 K": [-320, -139, -6, -3], "600 K": [-407, -214, -56, -15], "900 K": [-469, -274, -104, -27]}, "seebeck_coefficient_by_axis_microvolt_per_K": {"best conducting": {"300 K": [-371, -185, -73, -31], "600 K": [-483, -291, -145, -58], "900 K": [-568, -373, -204, -85]}, "second": {"300 K": [-371, -184, -73, -29], "600 K": [-482, -291, -144, -56], "900 K": [-563, -368, -198, -79]}, "third": {"300 K": [-378, -193, -105, -19], "600 K": [-521, -331, -186, -45], "900 K": [-612, -417, -238, -72]}}, "conductivity_over_relaxation_time_1e18_per_ohm_m_s": {"300 K": [0.076, 0.75, 6.8, 56], "600 K": [0.071, 0.7, 6.6, 53], "900 K": [0.066, 0.66, 6.3, 51]}, "conductivity_over_relaxation_time_by_axis_1e18_per_ohm_m_s": {"best conducting": {"300 K": [0.097, 0.96, 8.3, 63], "600 K": [0.089, 0.87, 7.8, 61], "900 K": [0.079, 0.78, 7.3, 58]}, "second": {"300 K": [0.089, 0.87, 7.5, 54], "600 K": [0.081, 0.79, 7.0, 52], "900 K": [0.071, 0.7, 6.5, 49]}, "third": {"300 K": [0.041, 0.41, 4.5, 50], "600 K": [0.044, 0.45, 4.9, 47], "900 K": [0.048, 0.49, 5.1, 45]}}, "fermi_level_above_the_conduction_band_bottom_eV": {"300 K": [-0.05, 0.03, 0.17, 0.46], "600 K": [-0.15, -0.03, 0.14, 0.46], "900 K": [-0.29, -0.11, 0.1, 0.44]}, "conductivity_mass_in_electron_masses": {"300 K": [0.37, 0.38, 0.42, 0.51], "600 K": [0.4, 0.4, 0.43, 0.53], "900 K": [0.43, 0.43, 0.45, 0.56]}, "seebeck_mass_in_electron_masses": {"300 K": [0.39, 0.39, 0.6, 0.89], "600 K": [0.49, 0.51, 0.69, 0.9], "900 K": [0.64, 0.65, 0.76, 0.92]}, "highest_power_factor_over_relaxation_time_1e10_W_per_m_K2_s": {"300 K": 7.0, "600 K": 22, "900 K": 39}, "doping_at_that_power_factor_per_cm3": {"300 K": 3e+20, "600 K": 4e+20, "900 K": 4e+20}, "seebeck_coefficient_at_that_power_factor_microvolt_per_K": {"300 K": -59, "600 K": -100, "900 K": -127}, "with_a_coefficient_of_at_least_100_microvolt_per_K": {"highest_power_factor_over_relaxation_time_1e10_W_per_m_K2_s": {"300 K": 3.0}, "doping_at_that_power_factor_per_cm3": {"300 K": 4e+19}, "seebeck_coefficient_at_that_power_factor_microvolt_per_K": {"300 K": -100}}, "gap_of_these_bands_eV": 2.47}, "ground_state": {"method": "r²SCAN+rVV10", "program": "dft", "energy_above_hull_meV_per_atom": 45, "magnetic_order": "none"}, "notes_on_the_results": {"notes": ["The bands are r²SCAN's, corrected by a fit to HSE06's own levels at 38 k-points. Near the edges the fit misses a point that is left out of it by about 2 meV, on average.", "The bands have a gap of 2.47 eV, against a gap of 2.18 eV in r²SCAN with spin–orbit coupling.", "Within 0.3 eV of their bottom, the conduction bands have minima at the zone-boundary point k = (0, 1, 0) (one valley) and at the zone-boundary point k = (0.5, 0.5, −0.5) (2 valleys, 0.18 eV higher). Here k is in the reciprocal axes of the conventional cell. Valleys with a barrier of under 15 meV between them count as one.", "The highest power factor is sought among the dopings of 10¹⁷ to 10²¹ per cm³ that give the coefficient the carriers' own sign, and leave the Fermi level within 0.5 eV of the gap. At 300 K its coefficient is under 100 μV/K in size, so the carriers' own conduction of heat would leave a poor thermoelectric."]}, "run_times": {"this_property": ["r²SCAN single point, 2 runs (12 atoms): 15 s (36 k-points) and 30 s (135 k-points) on 4 vCPUs (AMD EPYC).", "r²SCAN single point with band energies (12 atoms, 36 k-points, bands at 79 k-points): 15 s on 16 vCPUs (AMD EPYC).", "r²SCAN single point with band energies, 2 runs (12 atoms, 36 k-points): 17 s (bands at 8 k-points) and 21 s (bands at 20 k-points) on 4 vCPUs (AMD EPYC).", "r²SCAN+SOC single point with band energies, 8 runs (12 atoms, 36 k-points): from 12 s (bands at 7 k-points) to 57 s (bands at 104 k-points) on 16 vCPUs (AMD EPYC), summing to 4.1 min.", "Gaussian-process model of a hybrid's correction to the bands, 3 runs: 2 s each on 4 vCPUs (AMD EPYC), summing to 6 s.", "HSE06+SOC single point with band energies, 2 runs (12 atoms, 18 k-points, light settings): 2.8 min (bands at 12 k-points) and 3.7 min (bands at 18 k-points) on 16 vCPUs (AMD EPYC).", "BoltzTraP2, band interpolation and Boltzmann transport (12 atoms, 16 bands, 342 irreducible k-points): 8 s on 4 vCPUs (AMD EPYC).", "BoltzTraP2, band interpolation and search for valleys (12 atoms, 16 bands, 342 irreducible k-points): 5 s on 4 vCPUs (AMD EPYC).", "Together these used 3.0 vCPU-hours."]}}